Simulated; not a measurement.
{"formula": "CsBaRhF6", "space_group": "F-43m", "property": "electric field gradients and quadrupole couplings", "method": {"name": "r²SCAN", "program": "dft", "known_error": "In our tests on 74 crystals, 83 quadrupole couplings of various elements lay typically 10% from the measured ones, and within 25% four times in five, though small ones can be far off."}, "notes": ["The gradients are for atoms at rest. Vzz is the tensor's principal value of largest size.", "The remaining notes are on the crystal's structure and ground state.", "In our tests on compounds of Rh, Ir, Pd, Pt or Au with oxygen or a halogen, the gap in r²SCAN was typically 30 to 50% narrower than HSE06's, which may itself be too wide."], "structure": {"cell": {"a": 8.454}, "sites": [["Cs", "4a", 0, 0, 0], ["Ba", "4b", 0.5, 0.5, 0.5], ["Rh", "4c", 0.25, 0.25, 0.25], ["F", "24g", 0.0158, 0.25, 0.25]], "relaxed_in": "r²SCAN", "starting_structure": "a calculated one, made by putting other elements into a structure from the Materials Project or the Crystallography Open Database and relaxing it with the learned potential PET-OMat"}, "values": {"sites": {"Cs": {"Vzz_1e21_V_per_m2": 0.0}, "Ba": {"Vzz_1e21_V_per_m2": 0.0}, "Rh": {"Vzz_1e21_V_per_m2": 0.0}, "F": {"Vzz_1e21_V_per_m2": 13.1, "asymmetry": 0.34, "Vzz_axis": "along ⟨100⟩ (towards a neighbouring Rh)"}}}, "ground_state": {"method": "r²SCAN", "program": "dft", "energy_above_hull_meV_per_atom": 29, "magnetic_order": "none"}, "notes_on_the_results": {"notes": ["By Löwdin's projections, F's p orbital along the axis of Vzz holds 1.73 electrons, and the two across it 1.92 each on average. These counts move charge from anions to cations, so they compare only between sites with like neighbours, and to about 0.03 electron. In our tests an imbalance of under 0.2 electron followed the gradient poorly."]}, "run_times": {"this_property": ["r²SCAN single point with electric field gradients (9 atoms, 7×7×7 k-mesh): 8 s on 4 vCPUs (Intel Xeon).", "r²SCAN single point (9 atoms, 7×7×7 k-mesh): 6 s on 4 vCPUs (Intel Xeon).", "Together these used 56 vCPU-seconds."]}}